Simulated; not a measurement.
{"formula": "La5Ru2Pt2", "space_group": "Cmce", "property": "Mössbauer parameters", "of": {"nucleus": "99Ru"}, "method": {"name": "r²SCAN", "program": "dft", "known_error": "In our tests its isomer shifts missed 11 measured ones by 0.06 mm/s on average, of a range of 1.9."}, "notes": ["The parameters are for atoms at rest. Velocities are for the γ ray of 89.4 keV. The coupling is eQVzz, for the excited level's tabulated quadrupole moment Q of +231 mb (Stone, IAEA, INDC(NDS)-0833, 2021).", "The isomer shift is against Ru metal, from the density at the nucleus by a straight line that is fitted to the measured shifts of 11 sites. Four of those are complex ions, which we calculated in salts of our own choice. We haven't compared this nucleus's calculated couplings with measured ones.", "Spin–orbit coupling is left out, which can move the gradients at and beside Pt. In our tests it moved some heavy elements' by next to nothing, and Bi's in Bi₂Se₃ by over half."], "values": {"sites": {"Ru": {"isomer_shift_mm_per_s": 0.1, "quadrupole_coupling_mm_per_s": -0.46, "Vzz_1e21_V_per_m2": -5.89, "asymmetry": 0.19, "Vzz_axis": "towards a neighbouring Ru"}}}, "structure": {"cell": {"a": 15.045, "b": 7.834, "c": 7.78}, "sites": [["La", "4a", 0, 0, 0], ["La", "16g", 0.1325, 0.1719, 0.3335], ["Ru", "8f", 0, 0.1375, 0.6354], ["Pt", "8d", 0.2069, 0, 0]], "relaxed_in": "r²SCAN", "starting_structure": "a calculated one from the Alexandria database"}, "ground_state": {"method": "r²SCAN", "program": "dft", "energy_above_hull_meV_per_atom": 66, "magnetic_order": "none"}, "notes_on_the_results": {"notes": ["By Löwdin's projections, Ru's d orbitals hold 7.59 electrons, and dxy + dx²−y² − (dxz + dyz)/2 − dz² is +0.08, with z along the axis of Vzz. These counts move charge from anions to cations, so they compare only between sites with like neighbours, and to about 0.03 electron. A positive imbalance makes Vzz more positive, but uneven p orbitals, which aren't counted, often outweigh it."]}, "run_times": {"this_property": ["r²SCAN single point with electric field gradients, 2 runs (18 atoms): 22 s (200 k-points) and 29 s (448 k-points) on 16 vCPUs.", "r²SCAN single point (18 atoms, 200 k-points): 19 s on 16 vCPUs (AMD EPYC).", "Together these used 19 vCPU-minutes."]}}